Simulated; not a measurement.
{"formula": "Co3Sn2", "space_group": "R-3m", "property": "magnetic ground state among collinear orders", "method": {"name": "r²SCAN", "program": "dft", "known_error": "On metals of V to Ni other than oxides and halides in our tests, it told rightly whether a magnet has a net moment or is an antiferromagnet in 82 of 96, made strong magnets' net moments 14% too large on average, and gave moments to 13 of 22 that have no magnetic order. Its competing phases and elements may have used any of our builds. Put on one zero, their energies agreed within 0.13 meV per atom in nine of ten, but about one magnetic run in fifty ended in another state."}, "notes": ["The moments are spins alone, and a site's is that within a sphere whose radius is about 0.4 of its atom's shortest bond.", "The values with spin–orbit coupling rest on a further run, with no atom moved and the spins started along c. All the others leave it out.", "Moments that are too large can reverse the polarisation's sign, as they do in iron.", "r²SCAN puts the magnetic metals Cr, Fe and Co too low in energy beside many of their compounds, so one that has been made can seem unstable, most of all where that element is among its competing phases. r²SCAN puts grey tin, the reference for Sn, about 0.1 eV per atom too far below white tin, the metal (against the real difference in Mehl et al., arXiv:2010.07168). So a metal's formation energy can be about 0.1 eV too high for each Sn atom, as our fit to measured intermetallics also finds, with a wide scatter. That changes its energy above the hull only where elemental Sn is a competing phase.", "In our tests r²SCAN made most magnetic metals' net moments too large, a few by over half. A weak moment can be several times too large, and even a large one may not be real."], "caution": "Some of these results are doubtful; see the notes after them.", "values": {"magnetic_order": "ferromagnetic", "kind_of_order_is_decided_in_this_method": false, "net_moment_μB_per_formula_unit": 4.61, "magnetisation_T": 0.68, "site_moments_μB": {"Co": 1.61}, "spin_polarisation_at_fermi_level_percent": -25, "with_spin_orbit": {"sizes_of_spin_moments_μB": {"Co": 1.58}, "net_spin_moment_μB_per_formula_unit": 4.48}, "without_it_on_the_same_k_points": {"sizes_of_spin_moments_μB": {"Co": 1.58}, "net_spin_moment_μB_per_formula_unit": 4.49}, "list_of_orders": [{"order": "parallel spins", "energy_meV_per_magnetic_atom": 0}, {"order": "spins opposed in none of the Co–Co pairs at 2.58 Å, none at 2.71 Å and all at 4.39 Å", "energy_meV_per_magnetic_atom": 6.4}, {"order": "spins opposed in none of the Co–Co pairs at 2.58 Å, 2/3 at 2.71 Å and 1/3 at 4.39 Å", "energy_meV_per_magnetic_atom": 21}, {"order": "spins opposed in none of the Co–Co pairs at 2.58 Å, 2/3 at 2.71 Å and 2/3 at 4.39 Å", "energy_meV_per_magnetic_atom": 22}]}, "structure": {"cell": {"a": 5.304, "c": 19.404}, "sites": [["Co", "18h", 0.1627, 0.8373, 0.4462], ["Sn", "6c", 0, 0, 0.1055], ["Sn", "6c", 0, 0, 0.3331]], "relaxed_in": "r²SCAN", "starting_structure": "a guess, made by putting other elements into another crystal's structure, and relaxing or resizing it with learned potentials"}, "ground_state": {"method": "r²SCAN", "program": "dft", "energy_above_hull_meV_per_atom": 111}, "notes_on_the_results": {"notes": ["By their coarse meshes of k-points, the list's energies can be several meV off.", "The polarisation is averaged over about 0.1 eV, and is negative since it favours the minority spin.", "Another structure of this formula, one from the Materials Project in space group Pnma, lies 14 meV per atom below the crystal.", "The magnetic order is undecided, since the lowest states are too close to rank with confidence. One of them has opposed spins and no net moment, and the values are for another.", "This is the lowest state found from 11 collinear starts. The list's distances and energies, per Co, are from rougher runs with fewer k-points, on the structure relaxed from parallel spins. With the two compared states relaxed and with the full k-points, the best other state (spins opposed in none of the pairs at 2.58 Å, 2/3 at 2.71 Å and 2/3 at 4.39 Å) lies 1.7 meV per Co higher. The list leaves out further states, from +83 up.", "The best other state, which lay at +22 meV per Co in the rougher runs, has relaxed into a structure that differs from the ground state's by a strain of up to 0.9% and shifts of up to 0.13 Å. A start with parallel spins that is relaxed from there reaches no clearly lower form."]}}